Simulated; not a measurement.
{"material": "amorphous La₂Hf₂O₇", "defect": "F in place of O", "method": "These results are calculated by density functional theory, in the hybrid HSE06 unless a key names another functional. The film is modelled by 6 periodic cells, with no surface, which were chosen from 8 for a low energy and a wide gap. First the learned potential PET-MAD-S 1.6 quenched them from the melt at about 80 K/ps, with springs to keep hot anions from pairing. r²SCAN then aged each by keeping whichever of over 100 local disturbances lowered it, and r²SCAN+rVV10 relaxed it to zero stress. Plain r²SCAN then relaxed its atoms once more. Each site is a random O atom of a cell. The film only relaxes about the defect, and isn't melted or annealed with it, so an impurity that was there during growth may be bonded otherwise. Our plane-wave PAW DFT code relaxed each charge at fixed volume and spin, first in r²SCAN (500 eV) from distorted starts and from the neighbouring charges' structures, and then in HSE06 (450 eV) from the best of those, at Γ. Spin–orbit coupling and zero-point motion are left out. Charged cells have Kumagai and Oba's correction, and vertical levels that of Gake et al., both in our own code, with the film's dielectric constants from perturbation theory in r²SCAN, at Γ in one to three of its cells.", "known_error": "In our tests, mostly on vacancies, H and main-group guests in oxides and nitrides, a site's thermodynamic level in HSE06 moved by 0.05 eV in VASP at the same structures (root mean square), by 0.2 in a cell four times as large, and by 0.2 with 60% more starts, which moved a mean of six sites by 0.1. Most hardly moved, and a few by 1 eV or more. Those starts moved HSE06's vertical levels by 0.4 eV, and formation energies in both HSE06 and r²SCAN by 0.2, apart from two sites in Si₃N₄. Where we compared them, HSE06's gaps of such cells lay from about 1.5 eV under measured ones (SiO₂ and AlN) to about 1 over (Nb₂O₅), so whether a level near an edge is in a real film's gap isn't settled.", "check_against_measurements": "In HSE06, eleven vertical levels in amorphous oxides were 0.9 eV from measured absorption, photoemission and detrapping energies (root mean square), which misses our bar of 0.6, though an absorption also has the attraction that these leave out. The error in a change was 1.2 eV, against 2.1 for predicting none. HSE06's thermodynamic levels in two silicate glasses failed against redox potentials in melts: under 80% of pairs were in order, and changes were worse than predicting none. A melt compensates each charge and these cells don't, and the errors follow the defect's charge, by about 1 eV for each unit.", "definitions": "A level is the Fermi level at which two relaxed charges are equal in energy, whatever barrier lies between them. A vertical level keeps the atoms of its first charge, and has no attraction between electron and hole. Each method's edges are its own highest filled and lowest empty levels of the same cell with nothing added. They can be tail states, and they and the film's own traps can lie on the miscoordinated atoms that a fast quench leaves. U is the level at which a charge gains an electron less that at which it loses one. It is given only at sites where every carrier is on or beside the defect, so its mean needn't be the difference of the mean levels. A carrier counts as spread if under about half of it lies in a sphere of 15 atoms' volume. So small a cell can't hold a shallow, hydrogen-like state. A state with no unpaired electron is spin-restricted. Each method has its own state of each charge, which is the lowest that it found, except that one with a spread carrier has to be 0.7 eV lower to count, and one with a carrier trapped elsewhere 0.5 eV. Charges that weren't tried can be lower, as the film itself can trap further carriers. A bond is any contact within 0.45 Å of the covalent radii's sum that no third atom bridges at over 80°. Formation energies have the Fermi level at the method's own valence edge, and exchange atoms with F₂ molecules and O₂ molecules. They leave out what the glass itself gained, where undoing the defect shows a gain. An atom's spin or share is that in its Voronoi cell.", "charges_tried": ["+1", "0", "−1"], "site": "1 of 6", "place_angstrom": [5.87, 6.81, 10.77], "bonds_of_the_O_that_was_there_in_r2scan": "Hf at 2.06, Hf at 2.12, La at 2.52, La at 2.72 Å", "the_host_cells_atoms_by_number_of_bonds_in_r2scan": {"Hf": {"6": 19, "7": 1}, "La": {"5": 1, "6": 3, "7": 10, "8": 6}, "O": {"3": 19, "4": 50, "5": 1}}, "structure_before_relaxing_made_from_the_r2scan_host": {"lattice_angstrom": [[11.608, 0.095, 0.041], [0.098, 11.899, -0.053], [0.039, -0.054, 11.783]], "positions_angstrom": {"Hf1": [2.3, 10.76, 7.06], "Hf2": [0.79, 4.84, 4.9], "Hf3": [5.36, 8.16, 6.42], "Hf4": [9.33, 5.96, 0.59], "Hf5": [12.0, 3.34, 2.04], "Hf6": [7.18, 4.64, 6.72], "Hf7": [10.53, 9.94, 8.45], "Hf8": [11.01, 7.3, 10.28], "Hf9": [6.46, 11.43, 2.83], "Hf10": [2.31, 1.45, 9.1], "Hf11": [8.48, 4.21, 9.74], "Hf12": [7.86, 10.2, 6.38], "Hf13": [11.11, 9.93, 4.59], "Hf14": [5.86, 2.86, 3.51], "Hf15": [9.37, 4.67, 3.54], "Hf16": [5.29, 5.91, 8.94], "Hf17": [5.64, 5.4, 0.43], "Hf18": [10.75, 1.04, 11.01], "Hf19": [11.95, 11.83, 1.99], "Hf20": [5.27, 2.53, 9.49], "La21": [11.95, 7.47, 2.62], "La22": [5.07, 8.8, 0.74], "La23": [3.11, 9.66, 3.96], "La24": [3.27, 1.43, 1.13], "La25": [8.85, 1.22, 4.67], "La26": [11.21, 3.37, 7.79], "La27": [3.75, 5.93, 3.11], "La28": [5.24, 10.35, 9.31], "La29": [2.32, 4.95, -1.04], "La30": [9.91, 7.21, 6.02], "La31": [0.83, 1.23, 5.16], "La32": [8.38, 0.95, 8.76], "La33": [7.75, 7.97, 9.56], "La34": [5.32, 0.71, 6.45], "La35": [3.8, 4.11, 6.44], "La36": [8.78, 10.27, 12.15], "La37": [7.78, 2.22, 0.89], "La38": [1.71, 7.23, 7.32], "La39": [1.63, 10.26, 10.71], "La40": [7.38, 8.02, 3.5], "O41": [5.92, 3.92, 1.78], "O42": [-0.69, 1.63, 12.9], "O43": [8.58, 3.53, 7.79], "O44": [11.54, 5.56, 6.75], "O45": [3.67, 5.67, 0.75], "O46": [4.19, 15.46, 3.96], "O47": [1.38, 4.94, 2.91], "O48": [5.87, 10.18, 6.88], "O49": [4.84, 4.4, 10.46], "O50": [3.82, 1.71, 10.62], "O51": [5.62, 1.35, 1.9], "O52": [7.48, 5.73, 8.66], "O53": [8.1, 0.23, 2.09], "O54": [2.48, 5.85, 5.37], "O55": [5.7, 3.97, 8.1], "O56": [7.17, 2.68, 10.26], "O57": [1.06, -1.17, 5.42], "O58": [7.46, 10.51, 4.42], "O59": [8.72, 0.52, 11.18], "O60": [1.48, 3.27, 9.17], "O61": [9.97, 2.69, 9.98], "O62": [3.13, 11.29, 8.85], "O63": [11.04, 11.21, 0.35], "O64": [1.2, 12.61, 10.5], "O65": [1.77, 3.29, 0.6], "O66": [10.79, 6.0, 4.16], "O67": [0.92, 9.56, 8.04], "O68": [3.4, 5.74, 8.36], "O69": [8.04, 3.09, 3.33], "O70": [9.97, 9.96, 6.36], "O71": [3.36, 8.91, 6.64], "O72": [5.82, 6.83, 1.88], "O73": [8.41, 5.35, 5.27], "O74": [10.23, 4.37, 1.59], "O75": [0.47, -2.08, 2.81], "O76": [10.11, 7.82, 8.42], "O77": [3.9, 2.15, 7.91], "O78": [10.5, -0.09, 9.21], "O79": [8.98, 7.74, 11.55], "O80": [10.99, 9.3, 10.36], "O81": [1.21, 6.81, 9.69], "O82": [12.95, 1.63, 2.8], "O83": [5.53, 7.96, 8.49], "O84": [10.8, 11.91, 3.81], "O85": [3.54, 11.6, 5.65], "O86": [11.29, 6.77, 0.47], "O87": [1.33, 0.75, 7.48], "O88": [7.07, 9.62, 1.88], "O89": [7.77, 0.34, 6.58], "O90": [7.76, 4.86, -0.12], "O91": [0.42, 8.12, 5.25], "O92": [6.01, 0.71, 8.83], "O93": [3.73, 9.47, 10.88], "O94": [9.95, 5.5, 10.23], "O95": [1.49, 3.3, 5.99], "O96": [6.71, 9.75, -0.85], "O97": [11.01, 3.4, 4.01], "O98": [6.22, 1.01, 4.32], "O99": [8.61, 6.21, 2.43], "O100": [5.6, 6.07, 6.63], "O101": [8.39, 10.16, 8.48], "O102": [2.1, 11.41, 1.05], "O103": [6.24, 3.32, 5.58], "O104": [7.49, 8.18, 6.09], "O105": [-1.85, 8.52, 3.77], "O106": [2.62, 7.84, 2.62], "O107": [10.42, 1.79, 6.3], "O108": [4.63, 10.61, 2.49], "O109": [5.01, 8.07, 4.44], "F110": [5.87, 6.81, 10.77]}}, "gap_in_hse06_ev": 5.25, "gap_in_r2scan_ev": 4.15, "levels": [{"charges": "+1/0", "above_valence_edge_in_hse06_ev": 5.07, "below_conduction_edge_in_hse06_ev": 0.18, "above_valence_edge_in_r2scan_ev": 3.85, "notes_on_hse06": ["Here the spin changes on the atoms beside the F, and hardly on the F itself."]}, {"charges": "0/−1", "above_valence_edge_in_hse06_ev": 4.32, "below_conduction_edge_in_hse06_ev": 0.93, "above_valence_edge_in_r2scan_ev": 3.97, "notes_on_hse06": ["Here a carrier lies mainly on the film's atoms beyond the defect's first neighbours at charge −1, in a trap that the film has anyway or that the defect made."]}, {"charges": "+1/−1", "above_valence_edge_in_hse06_ev": 4.69, "below_conduction_edge_in_hse06_ev": 0.55, "above_valence_edge_in_r2scan_ev": 3.91, "notes_on_hse06": ["Here a carrier lies mainly on the film's atoms beyond the defect's first neighbours at charge −1, in a trap that the film has anyway or that the defect made."]}], "vertical_levels": [{"from_charge": "0", "to_charge": "+1", "above_valence_edge_in_hse06_ev": 3.95, "below_conduction_edge_in_hse06_ev": 1.29}], "states_in_hse06": [{"charge": "+1", "unpaired_electrons": 0, "lowest_of_the_charges_tried_at_fermi_levels": "below 4.69 eV", "formation_energy_in_hse06_ev": -3.89, "formation_energy_in_r2scan_ev": -3.11, "correction_included_in_hse06_ev": 0.07, "bonds_of_the_added_F": "Hf at 2.18, Hf at 2.26, La at 2.64, La at 2.80 Å", "unpaired_electrons_tried_in_either_method": [0], "starts": {"HSE06": 1, "r²SCAN": 8}, "largest_force_ev_per_angstrom": 0.035, "relaxed_positions_of_atoms_that_moved_over_0.15_angstrom": {"La22": [5.01, 8.89, 0.86]}}, {"charge": "0", "unpaired_electrons": 1, "carriers": "on or beside the defect", "formation_energy_in_hse06_ev": 1.18, "formation_energy_in_r2scan_ev": 0.73, "bonds_of_the_added_F": "Hf at 2.15, Hf at 2.35, La at 2.54, La at 2.78 Å", "atoms_with_most_spin": [{"atom": "Hf16", "spin": 0.34, "from_the_added_atom_angstrom": 2.3, "bonds": "O at 2.00, O at 2.09, O at 2.16, O at 2.18, O at 2.26, O at 2.32, F at 2.35 Å"}, {"atom": "La29", "spin": 0.17, "from_the_added_atom_angstrom": 4.1, "bonds": "O at 2.39, O at 2.43, O at 2.46, O at 2.48, O at 2.56, O at 2.74 Å"}], "other_minima": [{"uncorrected_energy_over_this_in_hse06_ev": -0.43, "unpaired_electrons": 1, "carriers": "some trapped elsewhere in the film"}], "unpaired_electrons_tried_in_either_method": [1], "starts": {"HSE06": 3, "r²SCAN": 14}, "largest_force_ev_per_angstrom": 0.039, "relaxed_positions_of_atoms_that_moved_over_0.15_angstrom": {"O45": [3.7, 5.44, 0.83], "O68": [3.34, 5.58, 8.17], "F110": [6.02, 6.85, 10.87]}}, {"charge": "−1", "unpaired_electrons": 0, "carriers": "some trapped elsewhere in the film", "lowest_of_the_charges_tried_at_fermi_levels": "above 4.69 eV", "formation_energy_in_hse06_ev": 5.5, "formation_energy_in_r2scan_ev": 4.7, "correction_included_in_hse06_ev": 0.15, "bonds_of_the_added_F": "Hf at 2.16, Hf at 2.26, La at 2.61, La at 2.85 Å", "trapped_pairs": [{"what": "a pair of electrons", "mainly_on": [{"atom": "La37", "share": 0.16, "from_the_added_atom_angstrom": 5.4, "bonds": "O at 2.31, O at 2.40, O at 2.46, O at 2.62, O at 2.66, O at 2.85, O at 2.99 Å"}, {"atom": "La24", "share": 0.11, "from_the_added_atom_angstrom": 6.4, "bonds": "O at 2.32, O at 2.36, O at 2.40, O at 2.49, O at 2.66 Å"}]}], "other_minima": [{"uncorrected_energy_over_this_in_hse06_ev": 0.18, "unpaired_electrons": 2}], "unpaired_electrons_tried_in_either_method": [0, 2], "starts": {"HSE06": 2, "r²SCAN": 18}, "largest_force_ev_per_angstrom": 0.033, "relaxed_positions_of_atoms_that_moved_over_0.15_angstrom": {"La22": [4.95, 8.93, 0.85], "La24": [3.3, 1.41, 0.98], "La28": [5.27, 10.43, 9.44], "La29": [2.41, 4.77, -1.09], "La36": [8.64, 10.32, 12.16], "La37": [7.41, 2.08, 0.75], "O46": [4.24, 15.61, 4.06], "O49": [4.97, 4.53, 10.44], "O50": [3.54, 2.2, 10.52], "O51": [5.33, 1.4, 2.2], "O53": [7.93, 0.25, 2.06], "O60": [1.37, 3.28, 9.04], "O96": [6.72, 9.59, -0.87], "O108": [4.56, 10.53, 2.62]}}]}